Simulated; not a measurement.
{"formula": "BaRhRuO6", "space_group": "P312", "property": "band gap", "method": {"name": "HSE06, without phonons or spin–orbit coupling", "program": "dft", "known_error": "In our one test on a magnet of a 4d or 5d metal HSE06's gap was about 2 eV wider than the measured one, and in 44 magnetic insulators of 3d metals it missed by 0.7 eV on average."}, "notes": ["Whether the gap is direct is judged in the zone of the magnetic cell, which is twice as large as the crystal's primitive cell and folds its bands.", "The remaining notes are on the crystal's structure and ground state.", "The ground state leaves out spin–orbit coupling, which is strong on Rh and Ru, and can change or remove the moments, and with them the order and any gap.", "r²SCAN can choose the wrong magnetic order, or give one to a crystal that really has none."], "caution": "Some of these results are doubtful; see the notes after them.", "structure": {"cell": {"a": 5.246, "c": 5.595}, "sites": [["Ba", "1a", 0, 0, 0], ["Rh", "1d", "1/3", "2/3", 0.5], ["Ru", "1f", "2/3", "1/3", 0.5], ["O", "6l", 0.3936, 0.0052, 0.3091]], "relaxed_in": "r²SCAN", "starting_structure": "a calculated one from the Alexandria database"}, "values": {"band_gap_eV": 1.02, "gap_type": "indirect", "least_direct_gap_eV": 1.24}, "ground_state": {"method": "r²SCAN", "program": "dft", "energy_above_hull_meV_per_atom": 21, "band_gap_eV": 0.09, "magnetic_order": "antiferromagnetic"}, "notes_on_the_results": {"notes": ["HSE06 can hold up moments and open a false gap in a compound of a 4d or 5d metal that is really a metal, as many ruthenates and molybdates are."]}, "run_times": {"this_property": ["HSE06 single point with band energies (18 atoms, 32 k-points, bands at 2 k-points, spin-polarised): 84 s on 16 vCPUs (AMD EPYC)."]}}